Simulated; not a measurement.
{"formula": "HfTiSi4", "space_group": "Amm2", "property": "Bader charges", "method": {"name": "r²SCAN, with Bader's analysis of the density", "program": "our DFT code", "known_error": "In our tests on over 100 crystals, our DFT code's and VASP's mean charges of an element differed by 0.01 e in the median, and by about 0.3 e at most, in perchlorates, where our DFT code's match a calculation with all the electrons."}, "notes": ["Sites are numbered by element in the order of the structure's list, and are given only where an element's atoms differ by 0.05 e or more.", "A Bader charge is not an oxidation state: in a salt it's usually smaller, and in an alloy it also counts how the atoms share the space.", "Our own script averages the atoms' charges, and gives any maximum of the density on a bond between two like atoms of a non-metal or metalloid to those atoms.", "Electrons between the atoms, as in an electride, count as an atom's unless the density has a maximum there.", "The values leave out spin–orbit coupling."], "structure": {"cell": {"a": 3.603, "b": 3.59, "c": 14.104}, "sites": [["Hf", "2a", 0, 0, 0], ["Ti", "2b", 0.5, 0, 0.2095], ["Si", "2a", 0, 0, 0.3502], ["Si", "2a", 0, 0, 0.669], ["Si", "2b", 0.5, 0, 0.5583], ["Si", "2b", 0.5, 0, 0.8504]], "relaxed_in": "r²SCAN", "starting_structure": "a calculated one, made by putting other elements into a structure from the Materials Project or the Crystallography Open Database and relaxing it with the learned potential PET-OMat"}, "values": {"mean_charges_e": {"Hf": 1.44, "Ti": 1.26, "Si": -0.68}, "charges_of_unlike_sites_e": {"Si1": -0.53, "Si2": -0.72, "Si3": -0.94, "Si4": -0.52}, "mean_basin_volumes_Å3": {"Hf": 13.3, "Ti": 9.9, "Si": 17.0}}, "ground_state": {"method": "r²SCAN", "program": "our DFT code", "energy_above_hull_meV_per_atom": 11, "magnetic_order": "none"}, "run_times": {"this_property": ["Our DFT code, r²SCAN single point with Bader charges (6 atoms, 1,080 k-points): 31 s on 4 vCPUs (AMD EPYC)."]}}